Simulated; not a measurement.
{"formula": "Tm2ZnS4", "space_group": "Pnma", "property": "the gap's shift by zero-point motion and by warming, and its slope", "method": {"name": "the gap with temperature, starting from the crystal as relaxed in r²SCAN", "program": "VASP 6.6.1; our DFT code; the learned potential PET-OMat", "settings": {"functional": "r2SCAN"}, "run_in": "r²SCAN", "in_general": "Second-order perturbation theory (Allen, Heine and Cardona, non-adiabatic) shifts the ground state's band edges by PBEsol's or r²SCAN's harmonic phonons, corrected for long polar waves. Thermal expansion comes from a learned potential, which relaxes the crystal itself, and its effect from the ground state's method. Anharmonicity, spin–orbit coupling and excitons are omitted. PBE's zero-point shifts mostly lie within 25% of measured ones (Miglio and others, 2020), and slopes are usually too gentle. A run that names no functional takes r²SCAN where the tool allows that for the crystal, and otherwise PBEsol. In our tests on 15 crystals, r²SCAN's zero-point shifts were 40% over measured ones at the median. PBEsol's shifts are ABINIT's or Quantum ESPRESSO 7.5's, with our own pseudopotentials. r²SCAN's are VASP's, from displaced supercells. Our scripts join the sums and work out α, the expansion, supercells' force constants and, outside ABINIT, the longest waves.", "caveats": ["Its expansion is a learned potential's. Such potentials' expansions are typically 10 to 20% off measurement, and they often err on which axis expands more.", "Our PAW files hold the 4f electrons of Tm in the core, as those of a trivalent ion, so its 4f moments and levels are left out unless a method treats that shell by name."]}, "caution": "Some of these results are doubtful; see the notes after them.", "structure": {"cell": {"a": 13.311, "b": 7.748, "c": 6.253}, "sites": [["Tm", "4a", 0, 0, 0], ["Tm", "4c", 0.2345, 0.25, 0.4962], ["Zn", "4c", 0.4084, 0.25, 0.912], ["S", "4c", 0.0707, 0.25, 0.7442], ["S", "4c", 0.4099, 0.25, 0.2761], ["S", "8d", 0.1681, 0.5121, 0.2436]], "relaxed_in": "r²SCAN", "starting_structure": "a measured one from the Crystallography Open Database"}, "values": {"zero-point_shift_of_the_gap_with_r²SCAN's_phonons_in_meV": null, "shift_of_the_gap_at_300_K_from_the_static_crystal's_with_r²SCAN's_phonons_in_meV": null, "change_of_the_gap_with_temperature_near_300_K_with_r²SCAN's_phonons_in_meV/K": null, "change_of_the_gap_with_temperature_near_300_K_at_a_fixed_lattice_with_r²SCAN's_phonons_in_meV/K": -0.387, "zero-point_shift_of_the_gap_at_a_fixed_lattice_with_r²SCAN's_phonons_in_meV": -135, "shift_of_the_gap_at_300_K_at_a_fixed_lattice_with_r²SCAN's_phonons_in_meV": -205, "band_gap_at_300_K_with_r²SCAN's_phonons_in_eV": null, "Fröhlich_coupling_α_of_the_more_strongly_coupled_carrier_with_r²SCAN's_phonons": 1.7}, "notes_on_the_results": {"notes": ["The gap with temperature, by the non-adiabatic theory of Allen, Heine and Cardona in VASP, with r²SCAN's electrons and harmonic phonons in the ground state's own cell. Between the ground state's band edges this calculation has a gap of 2.79 eV.", "At a fixed lattice, zero-point motion moves the valence edge (at Γ) by +71 meV and the conduction edge (at Γ) by −64, and so the gap by −135. At 300 K these are +116, −89 and −205 meV.", "For comparison, the long-range field of polar phonons alone would bind a hole by 62 meV (α = 1.7, with ⟨√m⟩² = 0.67 electron masses), and an electron by 61 meV (α = 1.7, with ⟨√m⟩² = 0.66 electron masses). That is Fröhlich's αħω, with ε∞ = 5.5, ε₀ = 13.3 and a mean polar phonon of 36 meV. The Born charges and ε∞ are by perturbation theory in our DFT code, with r²SCAN.", "The phonons' mean energy is 23 meV. The atoms' root mean square displacements along one axis at 0 and 300 K are, in pm: S 5.1 and 9.4; Zn 4.9 and 11.1; Tm 3.6 and 9.3.", "The thermal expansion is by the quasi-harmonic approximation to first order, in the learned potential PET-OMat, on a structure that the potential relaxed and DFT didn't. Put on the ground state's own cell, it changes the volume by +0.42% at 0 K and +0.81% at 300 K, by which temperature it has changed a by +0.08%, b by +0.42% and c by +0.32%. In r²SCAN that moves the gap by +4 and +4 meV, with a slope of +0.006 meV/K near 300 K. Such potentials' expansions are typically 10 to 20% off measurement, and they often err on which axis expands more. No other learned potential that this tool uses knows all its elements, to check that by.", "At a fixed lattice, the gap changes by −0.387 meV/K near 300 K. With the expansion's +4 and +4 meV, its shifts at 0 and 300 K would be −131 and −201 meV, with a slope of −0.381 meV/K, but those totals count as no value.", "The phonons were calculated in one supercell, of 56 atoms and with one wave vector for its electrons, and interpolated to a mesh of 6×10×12, with a correction for longer polar waves. Halving that mesh moves the shifts at 0 and 300 K by 24 and 15 meV, and the slope by 0.05 meV/K. The sum's broadening, of 20 meV, makes the polar phonons' part of the slope a tenth or two too steep."]}, "run_times": {"this_calculation": ["Our DFT code, r²SCAN single point (28 atoms, 24 k-points): 27 s on 4 vCPUs (Intel Xeon).", "Our DFT code, r²SCAN single point, 4 runs (28 atoms, 72 k-points): 9 to 13 s each on 16 vCPUs (AMD EPYC), summing to 41 s.", "Our DFT code, r²SCAN DFPT permittivity and Born charges with their ground state (28 atoms, 24 k-points, 192-point k-mesh for the field's response in a reduced basis): 5.2 min on 16 vCPUs (AMD EPYC).", "The learned potential PET-OMat, relaxation, and quasi-harmonic phonons in supercells (28-atom unit cell): 5.0 min on 4 vCPUs (Intel Xeon).", "Our DFT code, r²SCAN single point with band energies, 4 runs (28 atoms, 18 k-points, bands at 33 k-points): 11 to 13 s each on 16 vCPUs, summing to 47 s.", "Our DFT code, r²SCAN single point with band energies, 3 runs (28 atoms, 18 k-points): from 11 s (bands at 1 k-point) to 14 s (bands at 7 k-points) on 4 vCPUs (AMD EPYC), summing to 38 s."]}}